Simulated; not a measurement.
{"formula": "ZrCl4", "space_group": "P2/c", "property": "relaxed structure and ground state", "method": {"name": "vdW-DF3-opt2", "program": "VASP 6.6.1", "in_general": "The crystal is relaxed with density functional theory in VASP, a plane-wave PAW code, using vdW-DF3-opt2, a nonlocal van der Waals functional, with spin. DFT starts from a learned potential's guess (PET-MAD or PET-OMat) where that lies near the starting structure, and from the starting structure too where the guess goes far. A few collinear magnetic orders are tried wherever a moment survives, and the relaxation keeps the starting symmetry unless such an order lowers it. All this is at 0 K, for perfectly ordered crystals, without zero-point energy, spin–orbit coupling or a Hubbard U. VASP gives the energies, forces and stresses, and our own optimiser moves the atoms and the cell, with the stress corrected for the finite cutoff.", "caveats": ["A structure of 1931 has it as cubic. This is the accepted monoclinic one, with chains of octahedra."]}, "values": {"volume_Å3_per_atom": 26.87, "density_g_per_cm3": 2.88, "formation_energy_eV_per_atom": -2.014, "band_gap_eV": 3.44, "least_direct_gap_eV": 3.46, "magnetic_order": "none"}, "structure": {"cell": {"a": 6.271, "b": 7.322, "c": 6.188, "beta": 109.01}, "sites": [["Zr", "2e", 0, 0.1677, 0.25], ["Cl", "4g", 0.2324, 0.1097, 0.9966], ["Cl", "4g", 0.2588, 0.3694, 0.4874]], "relaxed_in": "vdW-DF3-opt2", "starting_structure": "a measured one from the Crystallography Open Database", "before_relaxation": {"space_group": "P2/c", "cell": {"a": 6.361, "b": 7.407, "c": 6.256, "beta": 109.3}, "sites": [["Zr", "2e", 0, 0.1641, 0.25], ["Cl", "4g", 0.2263, 0.1076, 0.9978], ["Cl", "4g", 0.2552, 0.3629, 0.4795]]}}, "measured": ["Measured at an unlisted temperature: a = 6.361 Å, b = 7.407 Å, c = 6.256 Å and β = 109.30° (Krebs, Zeitschrift für anorganische und allgemeine Chemie 378, 263, 1970; COD 1537550). The relaxed volume is 3.4% smaller. In the measured cell, the relaxed fractional coordinates put every atom within 0.07 Å of its measured place."], "notes_on_the_results": {"notes": ["Relaxed ZrCl₄: space group P2/c, 10 atoms in the primitive cell, 26.87 Å³ per atom, 2.88 g/cm³", "Neighbours: Zr has 6 Cl (2 at 2.33, 2 at 2.50 and 2 at 2.67 Å) [ZrCl₆ octahedron, uneven bonds, angles 80 to 101°]. Cl1 has 2 Zr at 2.50 and 2.67 Å (100° apart). Cl2 has 1 Zr at 2.33 Å. The shortest Zr–Zr distance is 3.95 Å.", "The strongest bonds, judged by their lengths, form chains, and the shortest contact between those is Cl–Cl at 3.54 Å.", "Formation energy: −2.014 eV per atom, from hcp Zr (space group P6_3/mmc) and Cl₂ molecules.", "Magnetism: no moments survive from a start with parallel spins.", "Band gap (vdW-DF3-opt2): 3.44 eV, indirect, from Γ to a point near k = (0.35, 0, −0.48). The least direct gap is 3.46 eV, at a point near k = (0.37, 0, −0.46). Here k is in the reciprocal axes of the conventional cell."]}, "run_times": {"this_calculation": ["VASP, vdW-DF3-opt2 single point (10 atoms, 16 k-points, spin-polarised, light settings): 40 s on 16 vCPUs (Intel Xeon).", "The learned potential PET-OMat, finite-difference Hessian to precondition DFT's relaxation, 2 runs (10 atoms): 12 s each on 4 vCPUs (AMD EPYC).", "VASP, vdW-DF3-opt2 relaxation, 2 runs (10 atoms): 2.8 min (72 k-points, 3 steps) and 3.8 min (16 k-points, 6 steps) on 16 vCPUs (Intel Xeon).", "VASP, vdW-DF3-opt2 single point with band energies (10 atoms, 40 k-points, bands at 151 k-points): 2.7 min on 16 vCPUs (AMD EPYC).", "Together these used 2.7 vCPU-hours."]}}